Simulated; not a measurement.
{"formula": "HfTi4Nb", "space_group": "P2_1/m", "property": "relaxed structure and formation energy", "method": {"name": "r²SCAN", "program": "dft", "known_error": "On alloys and other crystals with few anions or none in our tests, it missed measured formation enthalpies by 0.05 eV per atom and volumes by 1.5% on average. Its competing phases and elements may have used any of our builds. Put on one zero, their energies agreed within 0.13 meV per atom in nine of ten, but about one magnetic run in fifty ended in another state."}, "notes": ["The values with spin–orbit coupling rest on a further run, with no atom moved and the spins started along c. All the others leave it out.", "The hull is built from a list of measured and predicted phases of these elements, in the same method. Most of those were relaxed by a learned potential and then loosely by DFT, which in a few left the potential's cell as it was.", "In our tests the cohesive energies of 22 transition metals missed by 0.4 eV per atom on average, and a compound carries its elements' errors in proportion.", "The states at the Fermi level are averaged over about 0.1 eV.", "A label such as Ti1 counts that element's sites, in the structure's order.", "The formation energy is relative to hcp Hf, ω-Ti (lower in r²SCAN than its usual form) and bcc Nb.", "Our list of phases has no other structure of this formula, so none was compared.", "r²SCAN can give a metal moments that are too large, or that the real one lacks, and can choose the wrong order."], "caution": "Some of these results are doubtful; see the notes after them.", "structure": {"cell": {"a": 7.522, "b": 3.303, "c": 9.365, "beta": 107.18}, "sites": [["Hf", "2e", 0.1833, 0.25, 0.0525], ["Ti", "2e", 0.4651, 0.25, 0.8711], ["Ti", "2e", 0.513, 0.25, 0.3762], ["Ti", "2e", 0.81, 0.25, 0.6814], ["Ti", "2e", 0.8605, 0.25, 0.2206], ["Nb", "2e", 0.1622, 0.25, 0.5452]], "relaxed_in": "r²SCAN", "before_relaxation": {"source": "a calculated one from the Alexandria database", "space_group": "P2_1/m", "cell": {"a": 7.56, "b": 3.277, "c": 9.237, "beta": 107.16}, "sites": [["Hf", "2e", 0.1833, 0.25, 0.0557], ["Ti", "2e", 0.457, 0.25, 0.8737], ["Ti", "2e", 0.5108, 0.25, 0.3713], ["Ti", "2e", 0.8035, 0.25, 0.6693], ["Ti", "2e", 0.8639, 0.25, 0.22], ["Nb", "2e", 0.1666, 0.25, 0.5538]]}}, "values": {"formation_energy_eV_per_atom": 0.073, "energy_above_hull_meV_per_atom": 82, "cohesive_energy_eV_per_atom": 5.18, "band_gap_eV": 0.0, "states_at_fermi_level_per_eV_per_atom": 1.23, "unenhanced_sommerfeld_coefficient_mJ_per_K2_per_mol_of_atoms": 2.9, "density_g_per_cm3": 6.92, "volume_Å3_per_atom": 18.52, "magnetic_order": "antiferromagnetic", "kind_of_order_is_decided_in_this_method": true, "net_moment_μB_per_formula_unit": 0.0, "formation_energy_with_spin_orbit_eV_per_atom": 0.07, "band_gap_with_spin_orbit_eV": 0.0, "states_at_fermi_level_with_spin_orbit_per_eV_per_atom": 1.23, "dimensions_of_bonding": 3, "is_polar": false, "nearest_neighbours_Å": {"Ti–Nb": 2.75, "Ti–Ti": 2.84, "Hf–Ti": 2.98}, "neighbours": {"Hf": "9 Ti at 2.98 to 3.30 Å and 4 Hf (2 at 3.11 and 2 at 3.30 Å)", "Ti1": "8 Ti (6 at 2.84 to 2.89 and 2 at 3.30 Å), 3 Hf (2 at 3.02 and 1 at 3.08 Å) and 1 Nb at 3.22 Å", "Ti2": "10 Ti at 2.85 to 3.35 Å, 3 Nb (2 at 2.86 and 1 at 3.45 Å) and 1 Hf at 3.30 Å", "Ti3": "3 Nb (2 at 2.75 and 1 at 3.26 Å), 7 Ti at 2.85 to 3.30 Å and 2 Hf at 2.98 Å", "Ti4": "3 Nb (2 at 2.79 and 1 at 3.21 Å), 7 Ti (4 at 2.87 to 2.89 and 3 at 3.30 to 3.35 Å) and 3 Hf (2 at 2.98 and 1 at 3.26 Å)", "Nb": "10 Ti (6 at 2.75 to 2.86 and 4 at 3.21 to 3.45 Å) and 4 Nb (2 at 2.86 and 2 at 3.30 Å)"}, "lowest_mixture_of_other_formulas": [{"formula": "HfTi2", "space_group": "P6/mmm", "share_of_atoms": 0.5, "formation_energy_eV_per_atom": -0.017, "structure_is_from": "OQMD"}, {"formula": "Ti", "share_of_atoms": 0.333}, {"formula": "Nb", "share_of_atoms": 0.167}], "energy_above_that_mixture_meV_per_atom": 82}, "notes_on_the_results": {"notes": ["DFT reaches this structure both by itself and after a learned potential has taken the relaxation's first steps. No distortion of lower symmetry was looked for, except any that an order of spins or orbitals brings, so the crystal may be unstable against one.", "In its magnetic order, a distortion strains the crystal by up to 0.3% and shifts atoms by up to 0.04 Å, which is averaged out in the structure that is given."]}, "run_times": {"relaxation_and_ground_state": ["The learned potential PET-MAD, first guess at the structure, which DFT may not use (12 atoms): 12 s on 4 vCPUs (AMD EPYC).", "r²SCAN single point, 4 runs (12 atoms): from 22 s (192 k-points, light settings) to 85 s (48 k-points, spin-polarised) on 4 vCPUs (Intel Xeon), summing to 3.3 min.", "r²SCAN single point, 48 runs (spin-polarised): from 18 s (12 atoms, 192 k-points, light settings) to 4.7 min (24 atoms, 224 k-points) on 16 vCPUs (Intel Xeon), summing to 65 min.", "r²SCAN relaxation, 5 runs (spin-polarised): from 47 s (12 atoms, 70 k-points, 7 steps) to 3.5 min (24 atoms, 108 k-points, 8 steps) on 16 vCPUs, summing to 9.7 min.", "r²SCAN single point, 16 runs (spin-polarised, light settings): from 93 s (12 atoms, 192 k-points) to 8.5 min (24 atoms, 120 k-points) on 16 vCPUs, summing to 77 min.", "r²SCAN single point with band energies (24 atoms, 216 k-points, bands at 274 k-points, spin-polarised): 5.6 min on 16 vCPUs (Intel Xeon).", "r²SCAN single point with density of states (24 atoms, 48 k-points, 384-point k-mesh for the density of states, spin-polarised): 85 s on 16 vCPUs (Intel Xeon).", "r²SCAN+SOC single point with density of states (24 atoms, 48 k-points, 384-point k-mesh for the density of states): 6.8 min on 16 vCPUs (Intel Xeon).", "Together these used 44 vCPU-hours."]}}